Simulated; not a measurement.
{"formula": "YbNiIr", "space_group": "Imma", "property": "orbital make-up of the electronic states", "method": {"name": "r²SCAN, with Löwdin's projections of the states", "program": "our DFT code", "known_error": "In our tests on 61 crystals, our DFT code and VASP agreed within 0.05 eV on a centre and 1 point on a share nine times in ten, but another choice of orbitals often changes a share by 10 to 60% of itself, and typically moves a centre by 0.1 eV, or by 0.3 for an early metal's d and 0.7 for a metal's p."}, "notes": ["Our DFT code projects the states on free atoms' orbitals, made orthogonal by Löwdin's method, and our own script averages over energy, so counts and shares are approximate.", "A shell's centre is the mean energy of the middle 80% of its filled states, over all its element's atoms, and its marks are the means around their 10% and 90% points. Its count includes its share of the bonds, so a formally empty shell has one too.", "Energies are from the Fermi level, and states are counted down to −12 eV, or −17 for Yb 5d. A shell may have gaps between its marks, so its centre is a mean and needn't be a level. Weight in a distant band can pull a mark far out, and the centre too.", "Densities of states are of both spins, and are converged to about 5%, except beside narrow peaks and in dips. Those at the Fermi level are averaged over about 0.1 eV, so beside a steep edge they take in its tail.", "The rest of the states lies in shells that aren't named, such as most elements' outer s, or in no orbital, as between the atoms. Most metals' empty p shells aren't projected on, so their neighbours' counts and shares take in part of that weight.", "The d shell of Yb is wide enough to take in part of the neighbours' states, so its weight in the filled states and at the Fermi level can be too high.", "These states are calculated without spin–orbit coupling, which would split Ir 5d and Yb 4f.", "The remaining notes are on the crystal's structure and ground state.", "r²SCAN binds trivalent Yb too weakly, by about 0.6 eV for each Yb atom beyond its usual error, and divalent YbCl₂ by 0.4, in our tests against measurement. It also puts Yb's filled 4f levels too high, which narrows the gap of a compound of divalent Yb or closes it."], "caution": "The crystal's structure or ground state is in some doubt; see the notes after the results.", "structure": {"cell": {"a": 5.025, "b": 5.286, "c": 7.254}, "sites": [["Yb", "4e", 0, 0.25, 0.6244], ["Ni", "4c", 0.25, 0.25, 0.25], ["Ir", "4a", 0, 0, 0]], "relaxed_in": "r²SCAN", "starting_structure": "a guess, made by putting other elements into another crystal's structure, and relaxing or resizing it with learned potentials"}, "values": {"filled_shells": {"Yb 5d": {"electrons_per_atom": 2.1, "centre_eV": -3.12, "lower_mark_eV": -5.5, "upper_mark_eV": -0.9}, "Yb 4f": {"electrons_per_atom": 13.6, "centre_eV": -0.7, "lower_mark_eV": -1.1, "upper_mark_eV": -0.3}, "Ni 3d": {"electrons_per_atom": 8.8, "centre_eV": -1.81, "lower_mark_eV": -3.5, "upper_mark_eV": -0.6}, "Ir 5d": {"electrons_per_atom": 8.0, "centre_eV": -2.96, "lower_mark_eV": -4.8, "upper_mark_eV": -0.7}}, "states_at_the_fermi_level_per_eV_per_atom": 1.81, "mean_states_per_eV_per_atom_in_ranges_from_the_fermi_level": {"−1.5 to 0 eV": 4.28, "−0.3 to 0 eV": 2.0, "0 to 0.3 eV": 1.01, "0 to 1.5 eV": 0.63}, "shares_at_the_fermi_level_percent": {"Yb 4f": 62, "Ir 5d": 16, "Ni 3d": 14, "Yb 5d": 5, "the rest": 3}, "states_at_the_fermi_level_per_eV_per_atom_of_its_element": {"Yb 5d": 0.28, "Yb 4f": 3.36, "Ni 3d": 0.79, "Ir 5d": 0.86}}, "ground_state": {"method": "r²SCAN", "program": "our DFT code", "energy_above_hull_meV_per_atom": 0, "magnetic_order": "ferromagnetic", "kind_of_order_is_decided_in_this_method": false}, "notes_on_the_results": {"notes": ["Within 1.5 eV of the Fermi level the density of states, per eV and atom and averaged over about 0.1 eV, is highest (9.93) at −0.75 eV. It stays above half of that from −0.93 to −0.58 eV. Within 1.5 eV of the Fermi level it is lowest (0.41) at +0.80 eV.", "The remaining notes are on the crystal's structure and ground state.", "The magnetic order is undecided, since the lowest states are too close to rank with confidence. DFT often gives a metal weak moments that the real one lacks, so this one's may not be real.", "Spin–orbit coupling takes the ground state's density of states at the Fermi level from 1.81 to 2.83 per eV per atom. So large a change may come from a sharp peak, and is then unreliable.", "Spin–orbit coupling takes the ground state's largest spin moment from 0.34 to 0.19 μB."]}, "run_times": {"this_property": ["Our DFT code, r²SCAN single point with density of states (6 atoms, 9×9×9 k-mesh, 16×16×16 k-mesh for the density of states, spin-polarised): 4.3 min on 16 vCPUs (Intel Xeon)."]}}